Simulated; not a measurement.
{"title": "NH₃(g) → NH₂* + H*, at the two atoms of one dimer (bare Ge and bare Ge) on otherwise H-covered Ge(001)-2×1", "sort": "dissociative adsorption", "process": "epitaxy on Ge from the vapour, or its doping, pretreatment or contamination", "equation": "NH₃(g) → NH₂* + H*", "surface": "H-covered Ge(001)-2×1: rows of dimers, eight to a cell. Each dangling bond bears H, except at the reacting site. The site is the two atoms of one dimer (Ge and Ge), which are bare. What it costs to uncover a site isn't counted. In the equation, * marks a group on the surface.", "molecules": ["ammonia"], "series": [{"series": "dissociative adsorption, as the reaction changes (crystal: Ge; face: (001)-2×1; cover of the other sites: H; at the two atoms of one dimer (bare Ge and bare Ge))", "what_changes": "the reaction", "here": "NH₃(g) → NH₂* + H*"}, {"series": "dissociative adsorption, as the crystal changes (reaction: NH₃(g) → NH₂* + H*; face: (001)-2×1; cover of the other sites: H; site: the two atoms of one dimer)", "what_changes": "the crystal", "here": "Ge, at the two atoms of one dimer (bare Ge and bare Ge)"}, {"series": "dissociative adsorption, as the cover of the other sites changes (reaction: NH₃(g) → NH₂* + H*; crystal: Ge; face: (001)-2×1; at the two atoms of one dimer (bare Ge and bare Ge))", "what_changes": "the cover of the other sites", "here": "H"}, {"series": "dissociative adsorption, as the face changes (reaction: NH₃(g) → NH₂* + H*; crystal: Ge; cover of the other sites: H)", "what_changes": "the face", "here": "(001)-2×1, at the two atoms of one dimer (bare Ge and bare Ge)"}, {"series": "dissociative adsorption, as the site's atoms change (reaction: NH₃(g) → NH₂* + H*; crystal: Ge; face: (001)-2×1; cover of the other sites: H; site: the two atoms of one dimer)", "what_changes": "the site's atoms", "here": "at the two atoms of one dimer (bare Ge and bare Ge)"}], "method": {"slab": "The slab has 7 atomic layers, and was built at the bulk's r²SCAN+rVV10 lattice constants. Its lowest two layers are held, as is the underside's ending of H. The top's reconstruction and cover were chosen, and weren't tested against others. For this record DFT relaxed all but the 64 held atoms of the slab's 158 (Ge₁₁₂H₄₆), in a periodic cell of 16.00 by 16.00 Å at 90° (2.56 nm²) that is 25 Å high.", "dft": "Plane-wave PAW DFT in our DFT code, with a cutoff of 510 eV (around which the plane waves fade out), the single k-point (0.25, 0.25), Gaussian smearing of 0.02 eV and a dipole correction. Each gas is one molecule in a box, at the same cutoff. Structures were converged on r²SCAN+rVV10's own forces, to 0.03 eV/Å unless a doubt says otherwise, by our optimiser, in which a learned potential only chooses the next point. Each energy is then a single point with a search for lower electronic states, magnetic ones included. The values in HSE06-D3(BJ), rev-vdW-DF2 and RPBE are such single points on r²SCAN+rVV10's structures, and not those methods' own minima or saddles. RPBE has no dispersion term, so can put a state that dispersion binds, as it does a large adsorbed molecule, far too high.", "search": "Paths were searched with the potential PET-MAD (PET-MAD-S 1.6, learned from r²SCAN without spin), with D3(BJ) added. From 2 choices of reacting atoms it relaxed 109 poses with the bonds half made, tried to climb from 15 of them to saddles, and drove the bonds from 10 other starts, and found 21 paths, repeats included. One of the lowest paths was then tried in DFT. Each saddle has a negative curvature in DFT, and was followed down on both sides. A lower path, or another reaction altogether, may exist. Any barrier between the gas and the path's start wasn't searched for in DFT.", "clusters": "A value “on a cluster” is the slab's in HSE06-D3(BJ), plus the named method's less HSE06-D3(BJ)'s on H15Ge9N, which is cut from each structure around the reacting atoms, with H on its 12 cut bonds. A gas is its own cluster. Those runs are our DFT code's, all-electron and scalar-relativistic, with the functionals in x2c-TZVPPall with added diffuse functions, and with no counterpoise correction. Whatever the cluster leaves out, such as most of a molecule's binding by dispersion, stays the hybrid's. As a test of the cut, the change from r²SCAN+rVV10 to HSE06-D3(BJ) in the barrier differs by 0.02 eV between cluster and slab, or 2% of that value.", "zero_point_terms": "They are harmonic, from the vibrations of 10 atoms at and around the reacting bonds, with all the others held. Each is for r²SCAN+rVV10's own states, and needn't suit a method whose value is between others.", "warnings": "The optimiser's points go through the program's interface for dynamics, which can warn of a trajectory's energy whenever the search jumps to an unrelated structure. A real change of electronic state at a given structure shows against its single point, and is then listed as a doubt."}, "known_errors": ["This sort of step missed our check against measurements. Against 3 measured activation energies of hydrides' and HCl's sticking on Si(001) and Ge(001), with zero-point terms added and the lowest of our mechanisms for each, r²SCAN+rVV10 was off by 0.33 eV on average (98% of their mean size), and too low in each. On the same structures the error was 0.26 eV (77%) in HSE06-D3(BJ), 0.21 eV (62%) in rev-vdW-DF2, 0.19 eV (57%) in RPBE. An apparent activation energy of sticking is only a rough measure of the saddle's energy from the gas.", "In 94 random steps of this kind, a second search with two to four times the tries found a path more than 0.1 eV lower, or one with no barrier, in 6, where barriers averaged 1.0 eV. Six slower ones hadn't ended, and neither search can find a mechanism that wasn't among its routes.", "On our structures, mostly of non-metals, VASP's single points repeated 133 of r²SCAN+rVV10's barriers to 0.008 eV on average (1% of their mean size), and 159 reaction energies to 0.012 eV (1%). A finer k-mesh moved such values by under 0.01 eV on average (under 1%), and by 0.17 eV at most.", "Energies are electronic ones, extrapolated to no smearing, with no zero-point, thermal or entropy terms and no spin–orbit coupling. They hold for this slab and coverage, and the slab's size wasn't varied for this case."], "reacting_bonds": {"site_and_mechanism": "NH₂ goes to a surface Ge atom and H to the other", "bonds_to_form": ["N159–Ge11", "H160–Ge12"], "bonds_to_break": ["N159–H160"]}, "outcome": "One saddle was found on the path.", "values": [{"quantity": "barrier", "definition": "The energy of the saddle less that of the path's start.", "eV": {"r²SCAN+rVV10": 1.2, "HSE06-D3(BJ)": 1.32, "rev-vdW-DF2": 1.27, "RPBE": 1.32, "ωB97M-V on a cluster": 1.45}, "agreement": "The slab's 3 methods with dispersion span 0.12 eV, or 10% of r²SCAN+rVV10's value.", "zero_point_term_to_add_eV": {"r²SCAN+rVV10": -0.2}}, {"quantity": "saddle's energy from the gas", "definition": "The energy of the saddle less that of the reactants apart. It's negative where the saddle lies below the gas's level.", "eV": {"r²SCAN+rVV10": 0.07, "HSE06-D3(BJ)": 0.2, "rev-vdW-DF2": 0.29, "RPBE": 0.67, "ωB97M-V on a cluster": 0.28}, "agreement": "The slab's 3 methods with dispersion agree on the sign, and span 0.22 eV. RPBE, without dispersion, has the same sign as r²SCAN+rVV10.", "zero_point_term_to_add_eV": {"r²SCAN+rVV10": -0.08}}, {"quantity": "reverse barrier", "definition": "The energy of the saddle less that of the path's end.", "eV": {"r²SCAN+rVV10": 1.22, "HSE06-D3(BJ)": 1.28, "rev-vdW-DF2": 1.06, "RPBE": 1.15, "ωB97M-V on a cluster": 1.48}, "agreement": "The slab's 3 methods with dispersion span 0.22 eV, or 18% of r²SCAN+rVV10's value.", "zero_point_term_to_add_eV": {"r²SCAN+rVV10": -0.04}}, {"quantity": "adsorption energy", "definition": "The energy of the path's start less that of the reactants apart. It's negative where the gas binds. In that state Ge11–N159 formed already, though none of the step's bonds has parted. Only places near the reacting sites were searched.", "eV": {"r²SCAN+rVV10": -1.13, "HSE06-D3(BJ)": -1.12, "rev-vdW-DF2": -0.97, "RPBE": -0.64, "ωB97M-V on a cluster": -1.17}, "agreement": "The slab's 3 methods with dispersion agree on the sign, and span 0.16 eV, or 14% of r²SCAN+rVV10's value. RPBE, without dispersion, has the same sign as r²SCAN+rVV10.", "zero_point_term_to_add_eV": {"r²SCAN+rVV10": 0.12}}, {"quantity": "reaction energy", "definition": "The energy of the path's end less that of the reactants apart. It's negative where the step releases energy. The product is the minimum in which this path ends, and may not be the lowest.", "eV": {"r²SCAN+rVV10": -1.15, "HSE06-D3(BJ)": -1.08, "rev-vdW-DF2": -0.76, "RPBE": -0.47, "ωB97M-V on a cluster": -1.2}, "agreement": "The slab's 3 methods with dispersion agree on the sign, and span 0.39 eV, or 34% of r²SCAN+rVV10's value. RPBE, without dispersion, has the same sign as r²SCAN+rVV10.", "zero_point_term_to_add_eV": {"r²SCAN+rVV10": -0.04}}], "rate_constants": {"about": "log₁₀ of rates in s⁻¹ over one saddle at one site, by harmonic transition-state theory. Each takes its method's energies, and r²SCAN+rVV10's quantum vibrations of the atoms that the zero-point terms cover, with those under 50 cm⁻¹ raised to that. The spread is that of the methods with dispersion. It isn't the whole error, since tunnelling, other paths, anharmonic motion and the other atoms' entropy are left out. None is given where a barrier is too low for the theory, or from a molecule that the method binds by under 3kT. They haven't been checked against measurements, and aren't rates of growth or etching.", "tables": [{"of": "From the gas over the saddle. It's for a free site and an ideal gas at 1 Torr, and holds while adsorbed molecules mostly desorb again. None is given where they would mostly fill the site.", "rates": [{"celsius": 300, "log10_per_second": {"r²SCAN+rVV10": 2.1, "HSE06-D3(BJ)": 1.0, "rev-vdW-DF2": 0.1, "RPBE": -3.2, "ωB97M-V on a cluster": 0.2}, "spread_in_decades": 2.0}, {"celsius": 400, "log10_per_second": {"r²SCAN+rVV10": 2.1, "HSE06-D3(BJ)": 1.1, "rev-vdW-DF2": 0.4, "RPBE": -2.4, "ωB97M-V on a cluster": 0.5}, "spread_in_decades": 1.7}, {"celsius": 500, "log10_per_second": {"r²SCAN+rVV10": 2.2, "HSE06-D3(BJ)": 1.3, "rev-vdW-DF2": 0.7, "RPBE": -1.8, "ωB97M-V on a cluster": 0.8}, "spread_in_decades": 1.5}]}, {"of": "From the path's start over the saddle. The molecule can desorb instead, so this doesn't rank gases by how readily they react.", "rates": [{"celsius": 300, "log10_per_second": {"r²SCAN+rVV10": 3.0, "HSE06-D3(BJ)": 2.0, "rev-vdW-DF2": 2.4, "RPBE": 2.0, "ωB97M-V on a cluster": 0.8}, "spread_in_decades": 2.2}, {"celsius": 400, "log10_per_second": {"r²SCAN+rVV10": 4.4, "HSE06-D3(BJ)": 3.5, "rev-vdW-DF2": 3.8, "RPBE": 3.5, "ωB97M-V on a cluster": 2.5}, "spread_in_decades": 1.9}, {"celsius": 500, "log10_per_second": {"r²SCAN+rVV10": 5.3, "HSE06-D3(BJ)": 4.6, "rev-vdW-DF2": 4.9, "RPBE": 4.6, "ωB97M-V on a cluster": 3.7}, "spread_in_decades": 1.6}]}, {"of": "Backwards from the path's end over the saddle.", "rates": [{"celsius": 300, "log10_per_second": {"r²SCAN+rVV10": 1.7, "HSE06-D3(BJ)": 1.2, "rev-vdW-DF2": 3.2, "RPBE": 2.4, "ωB97M-V on a cluster": -0.5}, "spread_in_decades": 3.7}, {"celsius": 400, "log10_per_second": {"r²SCAN+rVV10": 3.3, "HSE06-D3(BJ)": 2.8, "rev-vdW-DF2": 4.5, "RPBE": 3.8, "ωB97M-V on a cluster": 1.4}, "spread_in_decades": 3.1}, {"celsius": 500, "log10_per_second": {"r²SCAN+rVV10": 4.4, "HSE06-D3(BJ)": 4.0, "rev-vdW-DF2": 5.5, "RPBE": 4.9, "ωB97M-V on a cluster": 2.8}, "spread_in_decades": 2.7}]}]}, "states": {"about": "All of these are r²SCAN+rVV10's, unless a key names another method. An atom's number is its place in the cell, and a bonded neighbour is any atom within about 1.3 times the sum of the covalent radii, which at a saddle can be a mere contact. Energies count from the surface before the step, with any arriving gas far away. An imaginary wavenumber is from DFT's curvature along a direction that the optimiser's model gave, so its size is a lower limit. Stiff vibrations are the harmonic ones above 1300 cm⁻¹, of the atoms around the reacting bonds alone. Bader's charges are left out where their basins were doubtful, and on a slab with covalent bonds between like atoms, where their signs can mislead. Löwdin's are on another scale, and are too positive by the electrons that their orbitals miss, as their mean shows. A slab's gap and edges are those of the whole thin slab at its k-points, surface states and underside included, so they aren't the material's own. Those points omit Γ, so they can overstate even the slab's gap, and serve only to compare states. Where a molecule has no bound empty level, its LUMO is a state of its box. The dipole is the whole cell's, and is positive where its positive end is on top.", "in_order": [{"state": "the surface before the step", "is": "a minimum", "bonded_neighbours_Å": {"Ge11": "Ge23 2.43, Ge27 2.44, Ge12 2.50", "Ge12": "Ge11 2.50, Ge28 2.52, Ge24 2.52"}, "loewdin_charges_e": {"Ge11": 0.21, "Ge12": -0.1, "mean of all atoms": 0.03}, "gap_eV": {"r²SCAN+rVV10": 1.12, "HSE06-D3(BJ)": 1.5}, "band_edges_from_the_vacuum_eV": {"r²SCAN+rVV10": {"highest_filled": -5.08, "lowest_empty": -3.97}, "HSE06-D3(BJ)": {"highest_filled": -5.24, "lowest_empty": -3.74}}, "dipole_e_Å": 0.15}, {"state": "the arriving gas", "is": "a molecule of NH₃", "lengths_Å": {"N159–H160": 1.01}, "stiff_vibrations_per_cm": [1670, 1671, 3473, 3592, 3595], "bonded_neighbours_Å": {"N159": "H160 1.01, H161 1.01, H162 1.01", "H160": "N159 1.01"}, "loewdin_charges_e": {"N159": -0.82, "H160": 0.33, "mean of all atoms": 0.04}, "homo_lumo_gap_eV": {"r²SCAN+rVV10": 6.23, "HSE06-D3(BJ)": 6.76}}, {"state": "the path's start", "is": "a minimum", "energy_eV": -1.13, "lengths_Å": {"N159–Ge11": 2.13, "H160–Ge12": 3.31, "N159–H160": 1.02}, "stiff_vibrations_per_cm": [1635, 1644, 3427, 3544, 3561], "bonded_neighbours_Å": {"Ge11": "N159 2.13, Ge23 2.46, Ge27 2.46, Ge12 2.55", "Ge12": "Ge28 2.52, Ge24 2.52, Ge11 2.55", "N159": "H161 1.02, H162 1.02, H160 1.02, Ge11 2.13", "H160": "N159 1.02"}, "loewdin_charges_e": {"Ge11": 0.25, "Ge12": -0.19, "N159": -0.63, "H160": 0.37, "mean of all atoms": 0.03}, "gap_eV": {"r²SCAN+rVV10": 1.7, "HSE06-D3(BJ)": 2.08}, "dipole_e_Å": 0.72}, {"state": "the saddle", "is": "a saddle", "energy_eV": 0.07, "lengths_Å": {"N159–Ge11": 1.96, "H160–Ge12": 1.76, "N159–H160": 1.53}, "angles_deg": {"H160–N159–Ge11": 84, "N159–H160–Ge12": 128}, "imaginary_wavenumber_per_cm": 1220, "stiff_vibrations_per_cm": [1533, 3458, 3564], "bonded_neighbours_Å": {"Ge11": "N159 1.96, Ge23 2.43, Ge27 2.43, Ge12 2.49", "Ge12": "H160 1.76, Ge28 2.46, Ge24 2.46, Ge11 2.49", "N159": "H162 1.02, H161 1.02, Ge11 1.96", "H160": "Ge12 1.76"}, "loewdin_charges_e": {"Ge11": 0.32, "Ge12": -0.1, "N159": -0.72, "H160": 0.14, "mean of all atoms": 0.03}, "gap_eV": {"r²SCAN+rVV10": 1.76, "HSE06-D3(BJ)": 2.16}, "dipole_e_Å": 0.44}, {"state": "the path's end", "is": "a minimum", "energy_eV": -1.15, "lengths_Å": {"N159–Ge11": 1.86, "H160–Ge12": 1.54, "N159–H160": 3.66}, "stiff_vibrations_per_cm": [1555, 2054, 3500, 3595], "bonded_neighbours_Å": {"Ge11": "N159 1.86, Ge23 2.45, Ge27 2.46, Ge12 2.51", "Ge12": "H160 1.54, Ge28 2.45, Ge24 2.45, Ge11 2.51", "N159": "H161 1.01, H162 1.01, Ge11 1.86", "H160": "Ge12 1.54"}, "loewdin_charges_e": {"Ge11": 0.42, "Ge12": 0.08, "N159": -0.81, "H160": -0.01, "mean of all atoms": 0.03}, "gap_eV": {"r²SCAN+rVV10": 1.75, "HSE06-D3(BJ)": 2.15}, "dipole_e_Å": 0.2}]}, "structures": {"about": "Positions in Å of the reacting groups and the atoms that hold them, with the vacuum along +z. The slab is periodic in its plane, so two bonded atoms may be printed a cell apart. The minima and saddles are r²SCAN+rVV10's.", "the path's start": "Ge11 8.98 8.00 15.14; Ge12 11.45 8.00 15.75; Ge23 8.11 5.98 14.04; Ge24 11.88 6.12 14.14; Ge27 8.11 10.03 14.05; Ge28 11.88 9.88 14.14; N159 8.07 8.00 17.07; H160 8.82 8.00 17.76; H161 7.49 7.17 17.20; H162 7.50 8.82 17.21", "the saddle": "Ge11 8.85 8.00 15.16; Ge12 11.32 8.00 15.45; Ge23 8.09 5.96 14.07; Ge24 11.90 6.03 14.11; Ge27 8.09 10.04 14.07; Ge28 11.90 9.97 14.11; N159 8.87 8.00 17.11; H160 10.39 8.00 16.95; H161 8.48 7.18 17.56; H162 8.49 8.83 17.56", "the path's end": "Ge11 8.73 8.00 15.34; Ge12 11.24 8.00 15.34; Ge23 8.12 6.00 14.07; Ge24 11.89 6.01 14.08; Ge27 8.12 10.00 14.07; Ge28 11.89 9.99 14.08; N159 8.12 7.99 17.10; H160 11.77 8.00 16.79; H161 7.54 7.18 17.30; H162 7.60 8.82 17.34"}, "run_times": ["relaxations with the learned potential PET-MAD and D3(BJ) (158 atoms): 27 s on 8 vCPUs (Intel Xeon).", "search for the step's paths with the learned potential PET-MAD and D3(BJ) (162 atoms): 3,370 s on 16 vCPUs (AMD EPYC).", "r²SCAN+rVV10 relaxation in our DFT code, with the learned potential PET-MAD choosing the steps, 3 runs (158 to 162 atoms): 154 to 248 s each on 16 vCPUs (Intel Xeon).", "r²SCAN+rVV10 single point in our DFT code, with a search for lower electronic states, 6 runs (158 to 162 atoms): 242 to 736 s each on 16 vCPUs (AMD EPYC, Intel Xeon).", "r²SCAN+rVV10 relaxation of a molecule in our DFT code, with the learned potential PET-MAD choosing the steps (4 atoms): 12 s on 8 vCPUs (AMD EPYC).", "r²SCAN+rVV10 single point of a molecule in our DFT code, with a search for lower electronic states (4 atoms): 13 s on 8 vCPUs (AMD EPYC).", "r²SCAN+rVV10 search for saddles and their ends in our DFT code, with the learned potential PET-MAD choosing the steps (162 atoms): 1,968 s on 16 vCPUs (Intel Xeon).", "rev-vdW-DF2 single point of a molecule in our DFT code, with a search for lower electronic states (4 atoms): 10 s on 8 vCPUs (AMD EPYC).", "RPBE single point of a molecule in our DFT code, with a search for lower electronic states (4 atoms): 6 s on 8 vCPUs (AMD EPYC).", "HSE06-D3(BJ) single point of a molecule in our DFT code, with a search for lower electronic states (4 atoms): 11 s on 8 vCPUs (AMD EPYC).", "rev-vdW-DF2 single point in our DFT code, with a search for lower electronic states (158 atoms): 261 s on 16 vCPUs (AMD EPYC).", "RPBE single point in our DFT code, with a search for lower electronic states (158 atoms): 189 s on 16 vCPUs (AMD EPYC).", "HSE06-D3(BJ) single point in our DFT code, with a search for lower electronic states (158 atoms): 35 s on one H200.", "rev-vdW-DF2 single points on 3 structures in our DFT code, with a search for lower electronic states (162 atoms): 737 s on 16 vCPUs (AMD EPYC).", "RPBE single points on 3 structures in our DFT code, with a search for lower electronic states (162 atoms): 525 s on 16 vCPUs (Intel Xeon).", "HSE06-D3(BJ) single points on 3 structures in our DFT code, with a search for lower electronic states (162 atoms): 117 s on one H100.", "r²SCAN+rVV10 force constants by finite differences in our DFT code, 4 runs (158 to 162 atoms): 1,258 to 3,406 s each on 16 vCPUs (AMD EPYC, Intel Xeon).", "r²SCAN+rVV10 force constants by finite differences in our DFT code (4 atoms): 40 s on 8 vCPUs (AMD EPYC).", "single points of a molecule or a capped cluster in HSE06-D3(BJ), ωB97M-V, r²SCAN+rVV10, in a triple-zeta basis, in our DFT code, 2 runs (4 to 21 atoms): 6 to 43 s each on 8 vCPUs (AMD EPYC).", "single points of a molecule or a capped cluster in HSE06-D3(BJ), ωB97M-V, r²SCAN+rVV10, in a triple-zeta basis, in our DFT code, 3 runs (25 atoms): 35 to 80 s each on 16 vCPUs (AMD EPYC, Intel Xeon)."]}